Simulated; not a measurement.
{"formula": "Yb3YS6", "space_group": "P2_1/m", "property": "orbital make-up of the electronic states", "method": {"name": "r²SCAN, with Löwdin's projections of the states", "program": "our DFT code", "known_error": "In our tests on 61 crystals, our DFT code and VASP agreed within 0.05 eV on a centre and 1 point on a share nine times in ten, but another choice of orbitals often changes a share by 10 to 60% of itself, and typically moves a centre by 0.1 eV, or by 0.3 for an early metal's d and 0.7 for a metal's p."}, "notes": ["Our DFT code projects the states on free atoms' orbitals, made orthogonal by Löwdin's method, and our own script averages over energy, so counts and shares are approximate.", "A shell's centre is the mean energy of the middle 80% of its filled states, over all its element's atoms, and its marks are the means around their 10% and 90% points. Its count includes its share of the bonds, so a formally empty shell has one too.", "Energies are from the Fermi level, and states are counted down to −12 eV, or −17 for Yb 5d, Y 4d and S 3p. A shell may have gaps between its marks, so its centre is a mean and needn't be a level. Weight in a distant band can pull a mark far out, and the centre too.", "Densities of states are of both spins, and are converged to about 5%, except beside narrow peaks and in dips. Those at the Fermi level are averaged over about 0.1 eV, so beside a steep edge they take in its tail.", "The rest of the states lies in shells that aren't named, such as most elements' outer s, or in no orbital, as between the atoms. Most metals' empty p shells aren't projected on, so their neighbours' counts and shares take in part of that weight.", "The d shells of Yb and Y are wide enough to take in part of the neighbours' states, so their weight in the filled states and at the Fermi level can be too high.", "These states are calculated without spin–orbit coupling, which would split Yb 4f.", "The remaining notes are on the crystal's structure and ground state.", "r²SCAN binds trivalent Yb too weakly, by about 0.6 eV for each Yb atom beyond its usual error, and divalent YbCl₂ by 0.4, in our tests against measurement. It also puts Yb's filled 4f levels too high, which narrows the gap of a compound of divalent Yb or closes it.", "r²SCAN can give a metal moments that are too large, or that the real one lacks, and can choose the wrong order."], "caution": "The crystal's structure or ground state is in some doubt; see the notes after the results.", "values": {"filled_shells": {"Yb 5d": {"electrons_per_atom": 1.9, "centre_eV": null, "lower_mark_eV": null, "upper_mark_eV": -1.1}, "Yb 4f": {"electrons_per_atom": 13.3, "centre_eV": -1.63, "lower_mark_eV": -2.4, "upper_mark_eV": -0.9}, "Y 4d": {"electrons_per_atom": 1.7, "centre_eV": null, "lower_mark_eV": null, "upper_mark_eV": -0.9}, "S 3p": {"electrons_per_atom": 4.7, "centre_eV": -2.06, "lower_mark_eV": -3.6, "upper_mark_eV": -0.6}}, "states_at_the_fermi_level_per_eV_per_atom": 0.54, "mean_states_per_eV_per_atom_in_ranges_from_the_fermi_level": {"−1.5 to 0 eV": 1.57, "−0.3 to 0 eV": 0.41, "0 to 0.3 eV": 0.9, "0 to 1.5 eV": 0.2}, "shares_at_the_fermi_level_percent": {"Yb 4f": 76, "S 3p": 21, "Yb 5d": 2, "the rest": 1}, "states_at_the_fermi_level_per_eV_per_atom_of_its_element": {"Yb 5d": 0.033, "Yb 4f": 1.37, "Y 4d": 0.025, "S 3p": 0.19}}, "structure": {"cell": {"a": 10.842, "b": 3.92, "c": 11.164, "beta": 108.36}, "sites": [["Yb", "2e", 0.0623, 0.25, 0.1671], ["Yb", "2e", 0.3383, 0.25, 0.9169], ["Yb", "2e", 0.8125, 0.25, 0.4971], ["Y", "2e", 0.4521, 0.25, 0.3049], ["S", "2e", 0.0274, 0.25, 0.3917], ["S", "2e", 0.1035, 0.25, 0.9404], ["S", "2e", 0.3911, 0.25, 0.5409], ["S", "2e", 0.5809, 0.25, 0.9008], ["S", "2e", 0.692, 0.25, 0.2472], ["S", "2e", 0.7578, 0.25, 0.7261]], "relaxed_in": "r²SCAN", "starting_structure": "a guess, made by putting other elements into another crystal's structure, and relaxing or resizing it with learned potentials"}, "ground_state": {"method": "r²SCAN", "program": "our DFT code", "energy_above_hull_meV_per_atom": 57, "magnetic_order": "antiferromagnetic", "kind_of_order_is_decided_in_this_method": false}, "notes_on_the_results": {"notes": ["Part of Yb 5d lies far down, among the s bands, which pull its lower mark down to −11.9 eV, and can pull its centre too, which comes out at −4.59 eV, so neither is given as a value.", "Part of Y 4d lies far down, among the s bands, which pull its lower mark down to −11.2 eV, and can pull its centre too, which comes out at −3.23 eV, so neither is given as a value.", "Within 1.5 eV of the Fermi level the density of states, per eV and atom and averaged over about 0.1 eV, is highest (3.71) at −0.95 eV. It stays above half of that from −1.18 to −0.78 eV. Within 1.5 eV of the Fermi level it is lowest (0.000) at +1.20 eV.", "The remaining notes are on the crystal's structure and ground state.", "The magnetic order is undecided, since the lowest states are too close to rank with confidence.", "With an open 4f shell on Yb, the crystal may really have a gap: in our tests r²SCAN left none in NaYbS₂, to which HSE06 gave 2.2 eV."]}, "run_times": {"this_property": ["Our DFT code, r²SCAN single point with density of states, with its SCF unconverged (40 atoms, 80 k-points, 441-point k-mesh for the density of states, spin-polarised): 59 min on 16 vCPUs (Intel Xeon).", "Our DFT code, r²SCAN single point with density of states (40 atoms, 80 k-points, 441-point k-mesh for the density of states, spin-polarised): 2.2 h on 32 vCPUs (Intel Xeon).", "Together these used 85 vCPU-hours."]}}